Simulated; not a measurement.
{"material": "amorphous SiO₂/largely crystalline HfO₂ with an oxide layer of 50% Dy and 50% Hg", "family": "dipole layers between amorphous silica and largely crystalline hafnia", "design": {"dopant": "Hg", "codopant": "Dy", "share": 50}, "added_cations_1e14_per_cm2": {"Dy": 3.63, "Hg": 3.63}, "method": "Learned potentials made this structure. NEP89 quenched the two films, and PET-MAD relaxed them, and then, with every mass set to 25 u, melted the middle of the stack at 5000 K, held it at 3200 K for 4.5 ps, cooled it to 1400 K in 9 ps and then to 100 K, and relaxed it. r²SCAN in our DFT code at 500 eV (PAW, Γ point, dipole correction) then relaxed it for up to 12 steps, towards 0.12 eV/Å. Atoms tagged 0 stayed where the potentials put them, and those tagged 2 moved as one body. The undoped stacks' and crystalline oxides' values were calculated beforehand in our DFT code, with the same PAW files. A threshold shift is the vacuum step of a blank, which is the same stack with a layer of HfO₂, less this stack's. The learned potential is poor for open 4f shells, so it melted Y in place of Dy, and only the DFT relaxation tells the two apart. There Dy is trivalent, with its 4f electrons held in the core, so their levels are left out of the gap.", "check_against_measurements": "This method missed its check: for six elements, differences between mean shifts were 0.32 V off, where 0.25 was allowed and predicting no change gives 0.44. That supports a large change's direction, and not its size. The other quantities are unchecked. Measured with Dy alone, in other stacks: about −0.25 V from a 1 nm cap, of which an unknown share reached the interface (Van Elshocht et al., Journal of Vacuum Science and Technology B 27, 209, 2009). No measured shift was compared for Hg.", "limits": "There is no silicon channel, gate metal or fixed charge, and the layer was put at the interface by hand. The potentials have no explicit long-range electrostatics. PET-MAD's energies favour large dipoles more than r²SCAN's do, so it probably exaggerates differences between layers. The slab's free faces can set its gap. The melt's height is fixed by an assumed volume for each oxide, which the added thickness mostly repeats.", "note": "This is one small glass. Its step scatters from glass to glass by 0.6 to 1.2 V, depending on the layer, so only the mean of many is a prediction. A state's shares are as our DFT code divides it among the atoms, and another division would give other shares.", "caution": "Some of these results are doubtful; see the notes after them.", "zero_of_the_shifts": "The blank only adds HfO₂ to HfO₂, which should shift nothing, yet its vacuum step lies 0.26 ± 0.05 V from that of the stack with no layer, for an unknown cause. So the zero of these shifts is unsure by about that much, and those from the blank were mostly more negative than the measured ones.", "r2SCAN": {"vacuum_step_hafnia_less_silica_eV": -0.607, "slab_gap_eV": 0.606, "highest_filled_state_shares": {"Si": 0.0, "O": 0.95, "Hf": 0.05, "Dy": 0.0, "Hg": 0.0}, "lowest_empty_state_shares": {"Si": 0.03, "O": 0.46, "Hf": 0.0, "Dy": 0.01, "Hg": 0.5}, "threshold_shift_V": -0.811, "largest_force_left_eV_per_angstrom": 3.076, "dopants": {"Dy": {"effective_coordination_number": 4.16, "oxygen_bond_angstrom": 2.196, "share_of_its_oxygens_on_Si": 0.67, "share_of_its_oxygens_on_Hf": 0.4}, "Hg": {"effective_coordination_number": 2.31, "oxygen_bond_angstrom": 2.091, "share_of_its_oxygens_on_Si": 0.9, "share_of_its_oxygens_on_Hf": 0.2}}, "Si_O_Si_bridges": 39, "oxygens_on_one_Si": 18, "O_O_bonds": 0}, "structure_from_the_learned_potentials": {"cell_angstrom": [10.5, 10.5, 29.0], "elements": "Si O O Si Si Si Si O O Si Si O Si O O O O O O Si O O Si O O O O Si O Si O Si O O O O O O Si O O O Si O Si O Si Si O Si O Si Si O O Si O O O O O O O Si O Si O O O O O O O O O Hf Hf Hf O O O Hf O Hf O Hf O Hf Hf Hf O O O Hf O O Hf Hf O O Hf Hf O O O Hf O O Hf O O Hf O O O O O Hf Hf O O Hf O O Hf O O Hf Hf O O O O O O O O O O O Hf O O O O Dy O Dy O O Hg O O O O Hg O Hg O Hg Dy Dy", "tags": "000110000011010101110110011001011111011101001111100011011110010010101010121212222212222122112112112121211122111211212122112212222111211211211122111111111111111111", "positions_angstrom": [[0.76, 0.581, 5.854], [4.452, 4.374, 8.02], [8.65, 3.185, 6.744], [6.111, 6.06, 15.321], [2.395, 5.941, 11.486], [4.683, 7.5, 6.554], [5.706, 1.906, 5.947], [0.191, 9.733, 6.561], [2.17, 0.05, 5.202], [8.631, 1.666, 6.154], [6.356, 7.026, 10.526], [4.958, 6.48, 9.902], [9.533, 9.768, 7.704], [2.225, 8.646, 13.935], [4.379, 6.017, 5.941], [4.503, 9.581, 15.061], [1.183, 1.844, 6.78], [1.659, 10.498, 10.792], [9.104, 6.705, 13.673], [0.392, 3.322, 15.484], [5.341, 3.475, 5.682], [5.724, 10.226, 9.327], [8.078, 5.719, 12.886], [3.704, 10.429, 7.457], [3.813, 7.754, 7.91], [3.099, 4.572, 10.625], [0.833, 5.728, 11.545], [9.352, 4.511, 7.347], [2.787, 3.875, 6.044], [2.583, 2.152, 13.822], [4.206, 8.718, 5.563], [2.894, 9.685, 15.006], [10.129, 9.961, 9.217], [9.59, 10.34, 11.865], [2.266, 9.418, 16.521], [9.364, 3.931, 15.431], [7.197, 1.58, 5.404], [6.116, 8.478, 11.162], [3.128, 4.458, 9.009], [7.033, 6.262, 11.759], [8.646, 0.603, 7.397], [3.745, 1.372, 9.633], [1.56, 3.396, 6.991], [2.054, 3.38, 8.536], [3.518, 7.005, 9.293], [2.491, 0.708, 14.522], [0.038, 0.322, 10.567], [3.056, 0.792, 11.047], [2.739, 7.368, 10.66], [7.62, 7.162, 7.702], [9.89, 1.242, 5.161], [4.726, 0.668, 8.487], [5.765, 10.013, 10.951], [6.405, 4.864, 16.396], [8.622, 8.436, 7.699], [8.232, 0.266, 12.722], [7.346, 6.932, 9.267], [4.307, 10.362, 11.578], [8.712, 4.389, 12.271], [9.582, 4.357, 8.943], [0.354, 4.46, 6.712], [10.335, 1.882, 10.456], [4.675, 0.869, 5.227], [4.265, 4.461, 6.396], [8.146, 1.741, 13.442], [3.661, 10.243, 5.832], [2.519, 5.897, 8.62], [8.454, 5.859, 7.118], [2.755, 1.935, 12.168], [5.608, 1.663, 7.564], [7.504, 6.643, 18.173], [6.298, 7.531, 6.815], [4.933, 3.142, 18.206], [6.579, 1.432, 23.837], [7.614, 8.398, 20.104], [5.141, 1.431, 22.311], [6.196, 1.481, 18.262], [10.396, 4.926, 22.307], [6.253, 10.18, 22.024], [9.024, 4.925, 23.775], [3.727, 6.686, 21.831], [10.391, 1.431, 22.308], [1.112, 4.672, 16.186], [5.138, 8.432, 22.316], [3.725, 10.184, 21.828], [7.726, 10.18, 23.409], [8.985, 3.171, 21.823], [3.457, 6.77, 19.595], [7.729, 6.679, 23.409], [7.729, 3.176, 23.407], [10.125, 8.349, 20.126], [2.138, 3.243, 18.227], [3.767, 8.436, 23.789], [1.001, 4.932, 18.515], [2.13, 6.601, 17.984], [8.979, 6.681, 21.824], [3.705, 10.164, 19.717], [8.923, 10.025, 19.567], [1.327, 8.431, 23.836], [10.104, 3.32, 18.318], [2.476, 6.681, 23.413], [8.716, 3.12, 19.706], [6.262, 3.179, 22.015], [10.143, 1.442, 20.119], [7.046, 5.266, 14.13], [3.556, 3.16, 19.669], [1.012, 3.179, 22.016], [6.584, 4.927, 23.836], [0.784, 1.626, 18.288], [6.616, 1.298, 16.287], [4.965, 6.678, 18.262], [2.478, 3.179, 23.41], [5.1, 10.113, 18.232], [2.463, 8.629, 19.391], [1.005, 6.681, 22.023], [4.903, 8.395, 20.222], [1.003, 10.182, 22.022], [8.869, 6.643, 19.741], [2.474, 10.182, 23.413], [9.019, 8.431, 23.779], [7.67, 1.25, 19.645], [6.297, 8.316, 18.638], [3.769, 1.431, 23.785], [3.734, 3.177, 21.827], [6.213, 4.901, 18.514], [6.254, 6.682, 22.025], [1.332, 4.928, 23.836], [10.39, 8.432, 22.309], [5.145, 4.928, 22.312], [10.061, 6.414, 18.1], [0.5, 1.952, 16.328], [2.432, 5.005, 19.968], [8.975, 10.182, 21.822], [4.912, 4.865, 20.155], [4.91, 1.462, 20.177], [6.579, 8.43, 23.839], [2.439, 1.172, 19.451], [7.647, 4.889, 19.989], [1.326, 1.434, 23.837], [7.645, 9.65, 17.859], [1.02, 8.405, 17.643], [10.5, 10.167, 18.211], [3.773, 4.93, 23.781], [9.019, 1.426, 23.782], [3.172, 5.808, 12.867], [6.553, 9.675, 15.499], [1.152, 2.994, 14.052], [7.428, 3.032, 15.275], [6.981, 0.395, 11.575], [7.434, 3.214, 18.083], [2.909, 5.362, 15.416], [4.612, 6.333, 14.953], [6.932, 7.411, 15.698], [7.852, 9.67, 13.81], [10.373, 7.962, 16.091], [4.656, 4.284, 12.598], [10.203, 4.98, 20.222], [0.39, 7.862, 13.646], [3.795, 3.072, 14.357], [6.703, 2.876, 11.964], [8.992, 6.402, 16.129], [10.282, 3.957, 10.838]]}, "structure_after_r2SCAN": {"cell_angstrom": [10.5, 10.5, 29.0], "elements": "Si O O Si Si Si Si O O Si Si O Si O O O O O O Si O O Si O O O O Si O Si O Si O O O O O O Si O O O Si O Si O Si Si O Si O Si Si O O Si O O O O O O O Si O Si O O O O O O O O O Hf Hf Hf O O O Hf O Hf O Hf O Hf Hf Hf O O O Hf O O Hf Hf O O Hf Hf O O O Hf O O Hf O O Hf O O O O O Hf Hf O O Hf O O Hf O O Hf Hf O O O O O O O O O O O Hf O O O O Dy O Dy O O Hg O O O O Hg O Hg O Hg Dy Dy", "tags": "000110000011010101110110011001011111011101001111100011011110010010101010121212222212222122112112112121211122111211212122112212222111211211211122111111111111111111", "positions_angstrom": [[0.76, 0.581, 5.854], [4.452, 4.374, 8.02], [8.65, 3.185, 6.744], [6.496, 5.407, 15.422], [2.58, 5.843, 11.523], [4.683, 7.5, 6.554], [5.706, 1.906, 5.947], [0.191, 9.733, 6.561], [2.17, 0.05, 5.202], [8.631, 1.666, 6.154], [6.42, 6.936, 10.515], [4.969, 6.52, 9.928], [9.533, 9.768, 7.704], [2.094, 8.681, 13.807], [4.379, 6.017, 5.941], [4.657, 8.622, 14.811], [1.183, 1.844, 6.78], [1.687, 10.321, 10.73], [9.263, 6.331, 13.589], [0.938, 2.612, 15.488], [5.341, 3.475, 5.682], [5.797, 10.208, 9.245], [8.138, 5.505, 12.804], [3.704, 10.429, 7.457], [3.813, 7.754, 7.91], [3.177, 4.494, 10.611], [1.05, 5.525, 11.797], [9.352, 4.511, 7.347], [2.787, 3.875, 6.044], [3.337, 1.572, 13.866], [4.206, 8.718, 5.563], [3.127, 9.107, 14.996], [10.146, 9.975, 9.187], [9.6, 10.112, 11.768], [2.677, 8.765, 16.567], [9.912, 3.179, 15.26], [7.197, 1.58, 5.404], [6.379, 8.426, 11.076], [3.151, 4.44, 9.006], [7.069, 6.13, 11.743], [8.646, 0.603, 7.397], [3.76, 1.27, 9.669], [1.56, 3.396, 6.991], [2.054, 3.38, 8.536], [3.52, 7.002, 9.297], [3.244, 0.29, 14.777], [0.086, 0.22, 10.57], [3.122, 0.505, 10.995], [2.718, 7.283, 10.683], [7.62, 7.162, 7.702], [9.89, 1.242, 5.161], [4.726, 0.668, 8.487], [5.847, 9.886, 10.837], [6.958, 4.093, 16.273], [8.622, 8.436, 7.699], [8.264, -0.073, 12.661], [7.371, 6.809, 9.239], [4.347, 9.994, 11.389], [8.67, 4.156, 12.026], [9.582, 4.357, 8.943], [0.354, 4.46, 6.712], [10.436, 1.799, 10.63], [4.675, 0.869, 5.227], [4.265, 4.461, 6.396], [8.262, 1.334, 13.494], [3.661, 10.243, 5.832], [2.531, 5.876, 8.636], [8.454, 5.859, 7.118], [3.011, 1.504, 12.248], [5.608, 1.663, 7.564], [8.174, 5.68, 18.029], [6.298, 7.531, 6.815], [5.594, 2.24, 18.129], [7.283, 0.461, 23.718], [8.294, 7.443, 19.91], [5.845, 0.46, 22.192], [6.863, 0.413, 18.247], [11.1, 3.955, 22.188], [6.957, 9.208, 21.905], [9.728, 3.954, 23.656], [4.431, 5.715, 21.713], [11.095, 0.459, 22.189], [1.468, 3.974, 16.336], [5.843, 7.461, 22.198], [4.429, 9.213, 21.71], [8.43, 9.208, 23.29], [9.69, 2.199, 21.705], [4.15, 5.782, 19.538], [8.433, 5.707, 23.29], [8.434, 2.204, 23.288], [10.832, 7.419, 19.904], [2.783, 2.316, 18.069], [4.472, 7.465, 23.67], [1.616, 3.974, 18.519], [2.747, 5.688, 18.0], [9.683, 5.709, 21.706], [4.348, 9.197, 19.579], [9.535, 9.154, 19.528], [2.031, 7.46, 23.717], [10.765, 2.363, 18.232], [3.18, 5.709, 23.295], [9.38, 2.177, 19.623], [6.966, 2.208, 21.897], [10.842, 0.496, 19.986], [7.173, 4.901, 13.995], [4.192, 2.184, 19.528], [1.717, 2.207, 21.897], [7.289, 3.956, 23.718], [1.425, 0.669, 18.104], [6.997, 0.393, 16.231], [5.597, 5.69, 18.13], [3.182, 2.207, 23.291], [5.656, 9.093, 18.002], [3.107, 7.675, 19.352], [1.71, 5.709, 21.904], [5.608, 7.432, 20.058], [1.708, 9.21, 21.904], [9.476, 5.696, 19.654], [3.178, 9.21, 23.294], [9.724, 7.459, 23.66], [8.326, 0.389, 19.661], [6.94, 7.368, 18.435], [4.473, 0.46, 23.666], [4.438, 2.206, 21.709], [6.829, 3.932, 18.435], [6.958, 5.71, 21.906], [2.037, 3.957, 23.717], [11.094, 7.46, 22.19], [5.849, 3.957, 22.193], [10.701, 5.496, 18.086], [0.96, 1.158, 16.155], [3.106, 4.013, 19.898], [9.68, 9.21, 21.703], [5.568, 3.958, 20.055], [5.588, 0.445, 20.014], [7.284, 7.458, 23.72], [3.096, 0.222, 19.286], [8.282, 3.918, 19.856], [2.031, 0.463, 23.719], [8.141, 8.97, 17.938], [1.537, 7.521, 17.776], [10.964, 9.29, 18.08], [4.477, 3.958, 23.662], [9.723, 0.454, 23.663], [3.577, 5.827, 12.793], [6.622, 8.903, 15.371], [2.125, 2.628, 14.287], [7.955, 2.186, 15.594], [6.974, 0.332, 11.574], [8.111, 2.229, 17.887], [3.267, 4.795, 15.8], [4.938, 5.636, 15.186], [7.236, 6.778, 15.901], [7.842, 9.243, 13.615], [11.102, 6.982, 16.076], [4.585, 4.207, 13.031], [10.826, 4.003, 20.139], [0.438, 7.618, 13.644], [4.93, 2.21, 13.944], [7.071, 2.66, 12.154], [9.612, 5.539, 16.17], [10.488, 3.907, 10.705]]}, "notes_on_the_results": {"known_limit": "Where our DFT code holds a lanthanide's 4f shell in the core, it uses pslibrary's PAW files with an added f projector. That projector was set by agreement with VASP, so a repeat in VASP isn't wholly independent. "}, "run_times": ["melt and quench of 2 cells with the learned potential PET-MAD, 64 runs (162 atoms): 2,277 to 5,205 s each on 4 vCPUs (AMD EPYC, Intel Xeon).", "r²SCAN relaxation in our DFT code, 122 runs (162 atoms): 187 to 1,549 s each on 16 vCPUs (AMD EPYC, Intel Xeon).", "HSE06 single point in our DFT code, 3 runs (162 atoms): 560 to 1,473 s each on 16 vCPUs (AMD EPYC, Intel Xeon)."]}